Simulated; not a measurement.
{"formula": "Na2Se3", "space_group": "Pnma", "property": "point defect", "of": {"defect": "I on Se's site", "site": ["Se", "4c", 0.0204, 0.25, 0.647]}, "method": {"name": "HSE06 supercell at one k-point, with the atoms held where r²SCAN left them after a search in PBEsol, and corrected for its size", "program": "VASP 6.6.1, with our DFT code for the band gap and the permittivities, and pydefect 0.10.1 for the correction"}, "notes": ["Only the nearest neighbours are listed, so longer bonds may be left out."], "caution": "The crystal's structure or ground state is in some doubt; see the notes after the results.", "values": {"host_band_gap_eV": 1.4, "stable_charges": [1, -1], "further_charges_may_be_stable": true, "transition_levels": [{"charges": "+1/-1", "above_valence_band_eV": 0.57, "below_conduction_band_eV": 0.83}]}, "structure": {"cell": {"a": 14.012, "b": 8.409, "c": 4.204}, "sites": [["Na", "8d", 0.1216, 0.0265, 0.2003], ["Se", "4c", 0.0204, 0.25, 0.647], ["Se", "4c", 0.2455, 0.25, 0.843], ["Se", "4c", 0.3813, 0.25, 0.197]], "relaxed_in": "r²SCAN", "starting_structure": "a guess, made by putting other elements into another crystal's structure, and relaxing or resizing it with learned potentials"}, "ground_state": {"method": "r²SCAN", "program": "our DFT code", "energy_above_hull_meV_per_atom": 0, "magnetic_order": "none"}, "notes_on_the_results": {"notes": ["Charges from +1 to −1 were calculated, in a supercell of 80 atoms whose images lie 11.9 Å apart. There, at one mean-value k-point, away from Γ, VASP relaxed 13 defect structures with PBEsol, and then, with r²SCAN, the best at each charge that the defect held. A relaxation stops, often at its first step in the second functional, once it is predicted to gain under 4 meV more in the first or 8 meV in the second, and that gain is counted. One that runs out of steps may have up to 50 meV left. The size correction (after Kumagai and Oba) uses a static permittivity of 6.0 to 18.8 by axis. Of three sites it is on the one that is lowest at a charge of +1, by 0.06 and 0.97 eV in PBEsol. Its other charges were started only there, and on another site its levels may differ.", "VASP then ran HSE06 on four of the defect's structures and on the perfect cell, with the atoms held. Those are the states that were stable in r²SCAN or might become so, and the hybrid hasn't tested any other charge. The valence-band top is the perfect cell's highest level, moved by r²SCAN's step from its k-point to the true top, and the gap of 1.4 eV is HSE06's by our DFT code.", "As the Fermi level rises through the gap, the defect's charge goes from +1 to −1. (+1/−1) lies 0.57 eV above the valence-band top and 0.83 eV below the conduction-band bottom. It takes more than one electron at once, but there the charge 0 lies 0.08 eV higher, so near that a negative U isn't shown.", "Counting from the valence-band top, the study from r²SCAN's energies, in the same gap, has (+1/−1) at 0.49 eV.", "At a charge of +1, it has 3 Se at 3.06 to 3.57 Å and 6 Na at 3.15 to 3.43 Å, where Se had 3 Se at 2.43 to 3.38 Å and 6 Na at 3.01 to 3.31 Å, and one Se atom has moved 0.7 Å away from the defect's site. At a charge of −1, it has 6 Na at 3.10 to 3.39 Å and 3 Se at 3.28 to 3.77 Å, where Se had 3 Se at 2.43 to 3.38 Å and 6 Na at 3.01 to 3.31 Å, and one Se atom has moved 1.5 Å away from the defect's site.", "The remaining notes are on the crystal's structure and ground state.", "Learned potentials relaxed some other structures of this formula and put them higher, and DFT didn't calculate them, so one may still be lower.", "At its size, the gap in r²SCAN is typically 20 to 40% too narrow, by our tests, and can be under half the real one."], "on_the_method": {"known_error": "Twenty donors' levels were 0.13 eV from measured ones on average, but the eight deeper than 0.1 eV were 0.3 off and the worst 1.2."}}, "run_times": {"this_property": ["Our DFT code, r²SCAN single point (20 atoms, 30 k-points): 29 s on 4 vCPUs (Intel Xeon).", "Our DFT code, HSE06 single point with band energies (20 atoms, 32 k-points, bands at 2 k-points): 2.7 min on 32 vCPUs (Intel Xeon).", "Our DFT code, r²SCAN single point with band energies (20 atoms, 42 k-points, bands at 4 k-points): 45 s on 4 vCPUs (Intel Xeon).", "Our DFT code, r²SCAN DFPT Γ-point phonons, permittivity and Born charges with their ground state (20 atoms, 48 k-points, further k-points of its own for the field's response): 3.3 min on 16 vCPUs (Intel Xeon).", "Our DFT code, r²SCAN DFPT Γ-point phonons with their ground state (20 atoms, 180 k-points): 4.6 min on 16 vCPUs (Intel Xeon).", "pydefect, finite-size charge corrections, 30 runs: 2 to 5 s each on 4 vCPUs, summing to 99 s.", "Its runs, timed or not, include those on the perfect crystal, and the semilocal search for the defect's structures."]}}